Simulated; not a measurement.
{"fragment": "CH3NCH2", "formula": "C2H5N", "covered_by": "C*, 9 in the cell, or 5.9 a nm²", "face": "NbSi₂(10-12)", "about": "Part of a network of reactions for the thermal atomic layer deposition of NbSi2 on itself. The slab was cut from the crystal at rev-vdW-DF2's lattice (a = 4.810, c = 6.607 Å), and is 7.6 Å thick, with its lowest 52% of atoms held and Si outermost. In rev-vdW-DF2 it had the lowest surface energy, by only 1 to 3%, of 24 endings of 6 low-index faces that aren't polar, each in its smallest cell, at chemical potentials midway between those of the film's equilibria with its two neighbouring solids. In rev-vdW-DF2's tests of this slab with Cl, CO and an adatom, a finer k-mesh than the energies' moved an energy of adsorption by up to 0.006 eV (0.5%), a wider cell (where the site was the same) by 0.01 eV (1.0%), and more held layers by 0.03 eV (2.5%), where the percentages are of those energies' mean size.", "method": "Plane-wave PAW DFT in our DFT code. rev-vdW-DF2 made the structures and vibrations, from starts that learned potentials proposed, and r²SCAN+rVV10, optB88-vdW and RPBE are single points on those structures. optB88-vdW is close kin to rev-vdW-DF2, so their agreement shows little. RPBE has no dispersion, so it binds large fragments too weakly, to the slab and to each other. A star marks what is adsorbed. Energies are electronic, with no zero-point energy unless they say so. PET-MAD ran with D3 dispersion. The slab is Nb27Si60, with its lowest 45 atoms held, in a cell of 1.53 nm² by 25 Å, with a dipole correction. Its k-mesh is 2×2 shifted for structures and 3×3 shifted for energies, which are extrapolated from a Gaussian smearing of 0.2 eV. Each energy had a search for lower electronic states. rev-vdW-DF2's also tested for a magnet, and the other methods have spin only where it found one. In a bond or a structure the slab's atoms are marked (s) and the layer's (l), and z is from the slab's highest atom under the layer alone. Atoms count as bonded within 1.22 times the sum of their covalent radii plus 0.1 Å, and hollows of different stacking aren't told apart. Wavenumbers are with the slab held still, so by the reduced mass the stretch of a bond to one of its atoms is too low, by up to about half where that atom is much the lighter. The layer is held still too, so the stretch of a heavy atom's bond to one of its light atoms can be several times too low. The layer's copies are spectators, and whatever the equation names is added to them. Every structure has that same count, which stay whole on the slab but are arranged anew, and its energy is taken against the layer alone, as its own search arranged it, which needn't be the lowest way. What is added can squeeze the spectators into the rest of a small cell, which can cost more than on a wide face at this coverage. Only a metal atom that is added, bare or in a complex, may bond to spectators, and not if one of its ligands is their like. Any other bond to one counts as another species, and so as another step. Whether such a layer would form, or last at a process's temperature, isn't tested here.", "the_layer_alone_in_rev-vdW-DF2": {"copies_by_their_bonds": {"C to 1 Nb and 3 Si": 3, "C to 2 Nb and 3 Si": 3, "C to 2 Nb and 1 Si": 3}, "copies_under_a_slab_atom": 3, "it_rebuilds_the_face": "It moves atoms of the slab by up to about 1.2 Å."}, "known_errors": ["Against 9 binding energies of H, O and small molecules on Ru, Rh and Ir, derived from measurements, the mean absolute error was 0.33 eV (29% of the mean size) in rev-vdW-DF2, 0.49 (43%) in r²SCAN+rVV10, 0.33 (29%) in optB88-vdW and 0.29 (25%) in RPBE. In rev-vdW-DF2, all of them were too strong. RPBE's error is mostly that of NH₃ and two alkanes, which it binds too weakly or not at all. In rev-vdW-DF2, 7 differences between them of over 0.2 eV (0.61 on average) were 25% off, and 100% had the right sign. So rev-vdW-DF2 missed our pass mark (0.2 eV and 25%, with differences under 50% off and 85% right in sign). Trends between faces are barely tested. No measured case had a halogen, a precursor or a large ligand, or was on Mo or a compound.", "That check is of clean faces. Among spectators only two values were checked, water's binding among O on Ru and CO's barrier to burning among O on Rh (with 0.44 of a layer, against the measured 0.5), and the mean absolute error was 0.18 eV (20% of the mean size) in rev-vdW-DF2, 0.33 (37%) in r²SCAN+rVV10, 0.18 (21%) in optB88-vdW and 0.27 (30%) in RPBE. These are too few for a pass.", "A lower arrangement may exist. A fragment that is no step's reactant has seldom had such a start.", "Of 161 random states and tops on covered faces, a search twice as long from another seed found one lower by over 0.1 eV for 29 (18%), by 1.12 eV at most, and only a higher one for 25. It found one for 1 of the 2 that had none.", "In 14 random cases with no spin in the narrower cells, VASP's r²SCAN+rVV10 gave the saddles' heights over their two ends within 0.008 eV of this program's on average (1.0% of their mean size), and 0.04 eV at worst."], "search": "The learned potential PET-MAD relaxed 118 starts, and then 64 changes to the lowest. Some were set aside, as two spectators came within bonding distance (26 starts); one of the slab's atoms left its site (7 starts); it bonded to a spectator (2 starts). Another learned potential relaxed the lowest again. DFT relaxed 2 of the proposed structures.", "reaction": "CH3NCH2(g) → CH3NCH2*", "its_energy_eV": {"covered": {"r²SCAN+rVV10": -2.13, "optB88-vdW": -1.84, "RPBE": -0.8, "signs": "agree"}, "clean": {"rev-vdW-DF2": -1.84, "r²SCAN+rVV10": -1.97, "optB88-vdW": -1.84, "RPBE": -0.87}}, "in_rev-vdW-DF2": {"bonded": "C to 1 Si; N to 1 Nb and 1 Si", "bonded_on_the_clean_face": "C to 1 Si; N to 1 Nb and 1 Si", "bonds_to_the_slab_Å": {"C1–Si(s)": [1.95], "N4–Si(s)": [1.81], "N4–Nb(s)": [2.46]}, "own_bonds_Å": {"C1–H2": 1.1, "C1–H3": 1.1, "C1–N4": 1.51, "N4–C5": 1.48, "C5–H6": 1.1, "C5–H7": 1.1, "C5–H8": 1.1}, "bader_charge_e": -1.29, "bader_charges_e": {"C1": -0.33, "H2": 0.06, "H3": 0.03, "N4": -1.4, "C5": 0.3, "H6": 0.01, "H7": 0.01, "H8": 0.02}, "work_function_eV": {"the_layer_alone": 4.87, "with_it": 4.53}, "to_the_nearest_spectators_Å": ["H8–C(l) 2.52", "H2–C(l) 2.66", "N4–C(l) 3.02"], "structure_Å": "C1 0.00 0.00 1.09; H2 0.59 0.91 1.29; H3 -0.07 -0.59 2.02; N4 -1.40 0.33 0.64; C5 -2.38 0.11 1.73; H6 -2.44 -0.96 1.98; H7 -2.07 0.67 2.63; H8 -3.38 0.45 1.43; Si(s) 0.85 -1.07 -0.30; Nb(s) -1.49 -0.76 -1.57; Si(s) -1.54 1.89 -0.27; C(l) -5.18 -0.60 0.01; C(l) 2.80 1.67 0.03; C(l) 0.02 2.60 -0.75"}, "doubts": ["Some of these results are doubtful; see the notes after them."], "notes_on_the_results": {"doubts": ["CH3NCH2*, with the layer, moves an atom of the slab by about 1.1 Å, so it doesn't simply lie on the face as that was cut.", "The layer itself may not last. In rev-vdW-DF2 a structure of it in which one of the slab's atoms left its site lay 0.12 eV lower, and was set aside."]}, "run_times": ["a search for a fragment's layers with the learned potential PET-MAD (105 atoms): 4,104 s on 16 vCPUs (AMD EPYC).", "anneals by molecular dynamics, and relaxations with a learned potential, and not DFT (96 atoms): 135 s on one shared H100.", "relaxations with a learned potential, and not DFT, 2 runs (96 to 104 atoms): 1 s each on one shared H100.", "rev-vdW-DF2 relaxation of a slab in our DFT code, 7 runs (96 to 104 atoms): 67 to 255 s each on 16 vCPUs (AMD EPYC).", "rev-vdW-DF2 single point on a slab in our DFT code, with a search for lower electronic states, 6 runs (96 to 104 atoms): 38 to 379 s each on 16 vCPUs (AMD EPYC, Intel Xeon).", "a search for a fragment's poses with the learned potential PET-MAD (95 atoms): 610 s on 16 vCPUs (Intel Xeon).", "a search for a fragment's poses among spectators with the learned potential PET-MAD (104 atoms): 926 s on 16 vCPUs (AMD EPYC).", "r²SCAN+rVV10 single point on a slab in our DFT code, with a search for lower electronic states, 3 runs (96 to 104 atoms): 128 to 346 s each on 16 vCPUs (AMD EPYC, Intel Xeon).", "optB88-vdW single point on a slab in our DFT code, with a search for lower electronic states, 3 runs (96 to 104 atoms): 64 to 211 s each on 16 vCPUs (AMD EPYC, Intel Xeon).", "RPBE single point on a slab in our DFT code, with a search for lower electronic states, 3 runs (96 to 104 atoms): 54 to 57 s each on 16 vCPUs (AMD EPYC, Intel Xeon).", "rev-vdW-DF2 force constants of an adsorbate by finite differences in our DFT code, 2 runs (104 atoms): 358 to 557 s each on 16 vCPUs (AMD EPYC, Intel Xeon)."]}